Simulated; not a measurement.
{"formula": "CuAl", "space_group": "Pmma", "property": "orbital make-up of the electronic states", "method": {"name": "r²SCAN, with Löwdin's projections of the states", "program": "our DFT code", "known_error": "In our tests on 61 crystals, our DFT code and VASP agreed within 0.05 eV on a centre and 1 point on a share nine times in ten, but another choice of orbitals often changes a share by 10 to 60% of itself, and typically moves a centre by 0.1 eV, or by 0.3 for an early metal's d and 0.7 for a metal's p."}, "notes": ["Our DFT code projects the states on free atoms' orbitals, made orthogonal by Löwdin's method, and our own script averages over energy, so counts and shares are approximate.", "A shell's centre is the mean energy of the middle 80% of its filled states, over all its element's atoms, and its marks are the means around their 10% and 90% points. Its count includes its share of the bonds, so a formally empty shell has one too.", "Energies are from the Fermi level, and states are counted down to −12 eV, or −17 for Al 3p. A shell may have gaps between its marks, so its centre is a mean and needn't be a level. Weight in a distant band can pull a mark far out, and the centre too.", "Densities of states are of both spins, and are converged to about 5%, except beside narrow peaks and in dips. Those at the Fermi level are averaged over about 0.1 eV, so beside a steep edge they take in its tail."], "caution": "Some of these results are doubtful; see the notes after them.", "structure": {"cell": {"a": 4.291, "b": 2.718, "c": 4.456}, "sites": [["Cu", "2e", 0.25, 0, 0.1839], ["Al", "2f", 0.25, 0.5, 0.6958]], "relaxed_in": "r²SCAN", "starting_structure": "a calculated one from the Alexandria database"}, "values": {"filled_shells": {"Cu 3d": {"electrons_per_atom": 9.7, "centre_eV": -4.4, "lower_mark_eV": -5.6, "upper_mark_eV": -3.3}, "Al 3p": {"electrons_per_atom": 2.6, "centre_eV": -4.78, "lower_mark_eV": -9.0, "upper_mark_eV": -1.2}}, "states_at_the_fermi_level_per_eV_per_atom": 0.17, "mean_states_per_eV_per_atom_in_ranges_from_the_fermi_level": {"−1.5 to 0 eV": 0.22, "−0.3 to 0 eV": 0.15, "0 to 0.3 eV": 0.18, "0 to 1.5 eV": 0.33}, "shares_at_the_fermi_level_percent": {"Al 3p": 35, "Cu 3d": 15, "the rest": 50}, "states_at_the_fermi_level_per_eV_per_atom_of_its_element": {"Cu 3d": 0.051, "Al 3p": 0.12}}, "ground_state": {"method": "r²SCAN", "program": "our DFT code", "energy_above_hull_meV_per_atom": 36, "magnetic_order": "none"}, "notes_on_the_results": {"notes": ["Within 1.5 eV of the Fermi level the density of states, per eV and atom and averaged over about 0.1 eV, is highest (0.45) at +0.95 eV. Within 1.5 eV of the Fermi level it is lowest (0.15) at −0.20 eV.", "The rest of the states lies in shells that aren't named, such as most elements' outer s, or in no orbital, as between the atoms. At the Fermi level it is so large that the named shells are a poor description. Most metals' empty p shells aren't projected on, so their neighbours' counts and shares take in part of that weight.", "The remaining notes are on the crystal's structure and ground state.", "The crystal lies 36 meV per atom above another structure of this formula, a measured one (COD 9017528) in space group C2/m."]}, "run_times": {"this_property": ["Our DFT code, r²SCAN single point with density of states (4 atoms, 832 k-points, 5,400-point k-mesh for the density of states): 19 s on 4 vCPUs (AMD EPYC)."]}}